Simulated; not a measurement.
{"formula": "Nd(HSeO3)(SeO3)·2H2O", "space_group": "P2_12_12_1", "property": "Bader charges", "method": {"name": "r²SCAN+rVV10, with Bader's analysis of the density", "program": "our DFT code", "known_error": "In our tests on ten compounds of lanthanides with 4f in the core, our DFT code's charge on the lanthanide was 0.03 to 0.08 e higher than VASP's, and no other element's differed by more."}, "notes": ["Sites are numbered by element in the order of the structure's list, and are given only where an element's atoms differ by 0.05 e or more.", "A Bader charge is not an oxidation state: in a salt it's usually smaller, and in an alloy it also counts how the atoms share the space.", "Our own script averages the atoms' charges, and gives any maximum of the density on a bond between two like atoms of a non-metal or metalloid to those atoms.", "The remaining notes are on the crystal's structure and ground state.", "Nd is calculated as trivalent, with its 4f electrons held in the core, so their moment and levels are left out. Its PAW file is pslibrary's, regenerated with an added f projector that was set by agreement with VASP.", "The gap in r²SCAN+rVV10 is usually too narrow, but the 4f levels that are left out, above all Pr's and Tb's, can really lie inside a wide gap, and make the real one narrower still."], "values": {"mean_charges_e": {"Nd": 2.33, "H": 0.63, "Se": 2.09, "O": -1.21}, "charges_of_unlike_sites_e": {"H1": 0.62, "H2": 0.62, "H3": 0.66, "H4": 0.61, "H5": 0.64, "O1": -1.19, "O2": -1.15, "O3": -1.24, "O4": -1.19, "O5": -1.29, "O6": -1.19, "O7": -1.22, "O8": -1.21}, "mean_basin_volumes_Å3": {"Nd": 15.9, "H": 1.8, "Se": 16.9, "O": 16.4}}, "structure": {"cell": {"a": 6.742, "b": 7.067, "c": 16.035}, "sites": [["Nd", "4a", 0.1254, 0.1166, 0.2139], ["H", "4a", 0.0181, 0.4261, 0.092], ["H", "4a", 0.0537, 0.2501, 0.8915], ["H", "4a", 0.0948, 0.2608, 0.0315], ["H", "4a", 0.1765, 0.0742, 0.9159], ["H", "4a", 0.2017, 0.1716, 0.5496], ["Se", "4a", 0.1367, 0.3182, 0.4265], ["Se", "4a", 0.1558, 0.38, 0.7264], ["O", "4a", 0.0235, 0.8892, 0.7004], ["O", "4a", 0.0744, 0.2095, 0.5223], ["O", "4a", 0.0816, 0.1649, 0.9379], ["O", "4a", 0.0914, 0.9024, 0.0946], ["O", "4a", 0.0988, 0.3117, 0.0893], ["O", "4a", 0.1475, 0.1195, 0.3671], ["O", "4a", 0.1895, 0.4407, 0.2581], ["O", "4a", 0.1948, 0.7949, 0.2644]], "relaxed_in": "r²SCAN+rVV10", "starting_structure": "a calculated one from the Materials Project"}, "ground_state": {"method": "r²SCAN+rVV10", "program": "our DFT code", "energy_above_hull_meV_per_atom": 0, "magnetic_order_without_4f_moments": "none"}, "run_times": {"this_property": ["Our DFT code, r²SCAN+rVV10 single point with Bader charges (64 atoms, 60 k-points): 71 s on 16 vCPUs (AMD EPYC)."]}}